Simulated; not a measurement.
{"formula": "Na3AuTe2", "space_group": "R-3c", "property": "band gap", "method": {"name": "HSE06, without phonons or spin–orbit coupling, but for the values that name the coupling", "program": "dft", "known_error": "In our tests on 150 semiconductors to which it gave 1 to 4 eV, HSE06 missed the measured gap by 0.3 eV on average, and was up to about 1 eV too narrow in ionic ones."}, "notes": ["The change that spin–orbit coupling makes to the gap is from HSE06 made self-consistent with it.", "In our tests on 16 gaps under 4 eV, HSE06 with the coupling was 0.2 eV narrower than measured on average, and it can be 1 eV narrower in an ionic crystal.", "Coordinates of k are in the reciprocal axes of the conventional cell."], "structure": {"cell": {"a": 8.323, "c": 18.252}, "sites": [["Na", "18e", 0.3, 0, 0.25], ["Au", "6b", 0, 0, 0], ["Te", "12c", 0, 0, 0.1421]], "relaxed_in": "r²SCAN+rVV10", "starting_structure": "a calculated one from the Open Quantum Materials Database"}, "values": {"band_gap_eV": 2.77, "gap_type": "indirect", "valence_top_at": "zone-boundary point k = (0, 0.5, 1)", "conduction_bottom_at": "Γ", "least_direct_gap_eV": 3.1, "least_direct_gap_at": "zone-boundary point k = (0, 0.5, 1)", "band_gap_with_spin_orbit_eV": 2.66, "least_direct_gap_with_spin_orbit_eV": 2.95}, "ground_state": {"method": "r²SCAN+rVV10", "program": "dft", "energy_above_hull_meV_per_atom": 0, "band_gap_eV": 2.35, "band_gap_with_spin_orbit_eV": 2.24, "magnetic_order": "none"}, "run_times": {"this_property": ["HSE06 single point with band energies, 2 runs (12 atoms): 9 s (16 k-points, bands at 1 k-point) and 53 s (3×3×3 k-mesh, bands at 6 k-points) on 16 vCPUs.", "HSE06+SOC single point with band energies (12 atoms, 16 k-points, bands at 1 k-point): 2.6 min on 32 vCPUs (Intel Xeon).", "Together these used 1.7 vCPU-hours."]}}